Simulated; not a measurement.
{"formula": "CoPSe", "space_group": "Pbca", "property": "point defect", "of": {"defect": "Co vacancy"}, "method": {"name": "HSE06 supercell at one k-point, with the atoms held where r²SCAN left them after a search in PBEsol, and corrected for its size", "program": "VASP 6.6.1, with our DFT code for the band gap and the permittivities, and pydefect 0.10.1 for the correction"}, "notes": ["Charges from +3 to −3 were calculated, in a supercell of 96 atoms whose images lie 11.3 Å apart. There, at one mean-value k-point, away from Γ, VASP relaxed 23 defect structures with PBEsol, and then, with r²SCAN, the best at each charge that the defect held. A relaxation stops, often at its first step in the second functional, once it is predicted to gain under 4 meV more in the first or 8 meV in the second, and that gain is counted. One that runs out of steps may have up to 50 meV left. The size correction (after Kumagai and Oba) uses a static permittivity of 22 to 23 by axis.", "Each charge's spin was chosen at a k-point that splits degenerate levels, and in PBEsol unless another came close there, so a higher one may be the true one.", "HSE06 may make the gap of a non-magnetic compound of Co far too wide, as it does pyrite's by over 1 eV, so levels may lie nearer one edge or both than is given."], "caution": "Some of these results are doubtful; see the notes after them.", "structure": {"cell": {"a": 5.577, "b": 5.659, "c": 11.191}, "sites": [["Co", "8c", 0.0135, 0.1787, 0.1198], ["P", "8c", 0.1264, 0.6807, 0.5648], ["Se", "8c", 0.1184, 0.0703, 0.3237]], "relaxed_in": "r²SCAN", "starting_structure": "a calculated one from the Materials Project"}, "values": {"host_band_gap_eV": 1.47, "further_charges_may_be_stable": true}, "ground_state": {"method": "r²SCAN", "program": "our DFT code", "energy_above_hull_meV_per_atom": 0, "magnetic_order": "none"}, "notes_on_the_results": {"notes": ["VASP then ran HSE06 on seven of the defect's structures and on the perfect cell, with the atoms held. Those are the states that were stable in r²SCAN or might become so, and the hybrid hasn't tested any other charge. The valence-band top is the perfect cell's highest level, moved by r²SCAN's step from its k-point to the true top, and the gap of 1.5 eV is HSE06's by our DFT code.", "A charge of +2 isn't counted, since its last carriers may belong to the host, and stay near the defect only in so small a cell. But it may be a real state of the defect.", "As the Fermi level rises through the gap, the defect's charge seems to go from +2 to +1, then 0, then −1, then −2, then −3. (+2/+1) isn't settled, and came out 0.07 eV above the valence-band top and 1.39 eV below the conduction-band bottom. (+1/0) lies 0.21 eV above the valence-band top and 1.26 eV below the conduction-band bottom. (0/−1) lies 0.62 eV above the valence-band top and 0.84 eV below the conduction-band bottom. (−1/−2) lies 1.19 eV above the valence-band top and 0.28 eV below the conduction-band bottom. (−2/−3) lies 1.46 eV above the valence-band top and 0.00 eV below the conduction-band bottom.", "Counting from the valence-band top, the study from r²SCAN's energies, in the same gap, has (+1/0) at 0.46 eV; (0/−1) at 0.77 eV; (−1/−2) at 1.12 eV; (−2/−3) at 1.36 eV. Not all of that study's levels are settled.", "At a charge of +1, its 3 nearest P (at first 2.21 to 2.25 Å away) move by 0.1 to 0.3 Å outwards, and its 3 nearest Se (at first 2.37 to 2.43 Å away) move by under 0.05 Å on average. At a charge of 0, with one unpaired electron and 75% of the atoms' spin on four Co and three P, its 3 nearest P (at first 2.21 to 2.25 Å away) move about 0.1 Å outwards, and its 3 nearest Se (at first 2.37 to 2.43 Å away) move by under 0.05 Å on average. At a charge of +2, with one unpaired electron and 59% of the atoms' spin on two Co and one P, its 3 nearest P (at first 2.21 to 2.25 Å away) move about 0.25 Å outwards, and its 3 nearest Se (at first 2.37 to 2.43 Å away) move by under 0.05 Å on average. At a charge of −1, with two unpaired electrons and 70% of the atoms' spin on four Co and two P, its 3 nearest P (at first 2.21 to 2.25 Å away) move about 0.1 Å outwards, and its 3 nearest Se (at first 2.37 to 2.43 Å away) move by under 0.05 Å on average. At a charge of −2, with one unpaired electron and 63% of the atoms' spin on three Co and one P, its 3 nearest P (at first 2.21 to 2.25 Å away) move about 0.05 Å outwards, and its 3 nearest Se (at first 2.37 to 2.43 Å away) move by under 0.05 Å on average.", "This method has missed carriers that trap themselves on low-spin Co in its oxides, so it may miss one on Co here, and a level near a band edge may in truth be deeper. That near the valence-band top, and at so high a charge, (+2/+1) may not lie in the gap at all, given the error of the correction for the cell's size. That near the conduction-band bottom, and at so high a charge, (−1/−2) and (−2/−3) may not lie in the gap at all, given the error of the correction for the cell's size.", "The study in r²SCAN has these doubts, which the hybrid hasn't tested. Two or more of the vacancy's holes can bond the anions around it in many ways, and the search began from few of those. In our tests on cations' vacancies a wider one lowered some states by over 1 eV, and changed the stable charges of 25 of 38, mostly by adding a positive one low in the gap. So at the charges that hold that many holes the energy may be too high, and a stable charge or a level may be missing or wrong.", "In r²SCAN another spin lay about as low at a charge of −1. The hybrid wasn't run with that spin, so such a charge may be more stable than it seems here.", "The remaining notes are on the crystal's structure and ground state.", "At its size, the gap in r²SCAN is typically 20 to 40% too narrow, by our tests, and can be under half the real one."], "on_the_method": {"known_error": "This sort of defect wasn't checked systematically, but donors' levels deeper than 0.1 eV were 0.3 eV from measured ones on average, and anion vacancies' 0.5 eV."}}, "run_times": {"this_property": ["Our DFT code, r²SCAN single point (24 atoms, 24 k-points): 16 s on 4 vCPUs (Intel Xeon).", "Our DFT code, HSE06 single point with band energies (24 atoms, 75 k-points, bands at 6 k-points): 9.3 min on 32 vCPUs (Intel Xeon).", "Our DFT code, r²SCAN single point with band energies (24 atoms, 64 k-points, bands at 4 k-points): 47 s on 4 vCPUs (Intel Xeon).", "Our DFT code, r²SCAN DFPT Γ-point phonons, permittivity and Born charges with their ground state (24 atoms, 64 k-points, further k-points of its own for the field's response): 4.0 min on 16 vCPUs (Intel Xeon).", "pydefect, finite-size charge corrections, 32 runs: 2 to 4 s each on 4 vCPUs, summing to 77 s.", "Its runs, timed or not, include those on the perfect crystal, and the semilocal search for the defect's structures."]}}